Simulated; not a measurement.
{"formula": "CsPtCuH6", "space_group": "P312", "property": "refractive index and optical absorption", "method": {"name": "r²SCAN by independent particles, moved to HSE06's gap, without excitons, local fields, phonons or spin–orbit coupling", "program": "dft", "known_error": "In our tests on 54 crystals with direct gaps over 1.2 eV, it missed the refractive index measured below the gap by 3% on average, while Abbe numbers were about a quarter too high, and absorption near the edge was often only half the measured."}, "notes": ["If p, d or f levels of Pt form a band edge, spin–orbit coupling mixes them, which can shrink the spread between polarisations.", "The onsets share the error of HSE06's gap. In our tests on nine compounds of Pd, Pt or Ir without moments, none an oxide, fluoride or chloride, HSE06 missed the measured gap by 0.3 eV on average, either way.", "Coordinates of k are in the reciprocal axes of the conventional cell.", "The remaining notes are on the crystal's structure and ground state.", "The gap in r²SCAN is typically 20 to 30% too narrow, by our tests."], "caution": "Some of these results are doubtful; see the notes after them.", "values": {"refractive_index_at_long_wavelengths": 2.12, "electronic_permittivity": 4.48, "refractive_index_at_589_nm": 2.3, "refractive_index_at_589_nm_by_polarisation": {"across c": 2.46, "along c": 1.94}, "birefringence_at_long_wavelengths": 0.337, "birefringence_at_589_nm": 0.517, "abbe_number": null, "onset_of_direct_absorption_at_1_per_μm_eV": 2.81, "onset_above_band_gap_eV": 0.39, "onset_of_direct_absorption_at_10_per_μm_eV": 2.84, "direct_absorption_at_589_nm_per_μm": 0, "efficiency_of_an_ideal_solar_cell_0.5_μm_thick_by_direct_absorption_percent": 5.9}, "structure": {"cell": {"a": 4.735, "c": 6.329}, "sites": [["Cs", "1a", 0, 0, 0], ["Pt", "1d", "1/3", "2/3", 0.5], ["Cu", "1f", "2/3", "1/3", 0.5], ["H", "6l", 0.0281, 0.3835, 0.3576]], "relaxed_in": "r²SCAN", "starting_structure": "a calculated one from the Alexandria database"}, "ground_state": {"method": "r²SCAN", "program": "dft", "energy_above_hull_meV_per_atom": 58, "magnetic_order": "none"}, "notes_on_the_results": {"notes": ["Every transition is moved up by 0.95 eV, which makes the least direct gap 2.81 eV, as in HSE06. The band gap in HSE06 is 2.42 eV, and without phonons nothing is absorbed between the two.", "The transition across r²SCAN's least direct gap, at a point near k = (0.33, 0.33, 0.29), is allowed: its Kane energy 2|p|²/m is 1.25 eV, as a mean over polarisations (1.9 across c and 0.00 along c).", "Some polarisation reaches 1 per μm at 2.81 eV, and at 3.13 eV all of them do, a spread of 0.32 eV. By axis, it is first reached at 2.81 eV across c and 3.13 eV along c.", "Up to 10 eV, the mean ε₂, smoothed by 0.1 eV, has 6 peaks, of which the lowest in energy and the most prominent are 4.3 at 3.1 eV, 4.3 at 5.3 eV, 2.9 at 6.6 eV and 3.7 at 8.8 eV.", "The mean index rises by 0.2455 from 656 to 486 nm, for an Abbe number of 5.3, which doesn't count, since with phonons the crystal would absorb some of that light across its indirect gap.", "Sunlight (AM1.5G) offers 7.3 mA/cm² above the band gap of 2.42 eV, of which a film 500 nm thick on a mirror, with no reflection at its front, absorbs 3.0 by direct transitions. With only the radiative loss of a perfect absorber with that gap, a film's efficiency would be 5.9%. With so indirect a gap a real film also absorbs with a phonon's help, as silicon does, and could be far more efficient.", "Spin–orbit coupling, which is left out, narrows the band gap by 0.08 eV, but hardly changes the least direct one."]}, "run_times": {"this_property": ["HSE06 single point with band energies (9 atoms, 81 k-points, bands at 6 k-points): 19 s on 16 vCPUs (Intel Xeon).", "r²SCAN single point with independent-particle optics (9 atoms, 180 k-points, 59 bands, k·p interpolation between the k-points): 32 s on 4 vCPUs (Intel Xeon).", "r²SCAN single point with independent-particle optics (9 atoms, 180 k-points, 1 k-point for the optics, 19 empty bands): 12 s on 4 vCPUs (Intel Xeon).", "Together these used 8.0 vCPU-minutes."]}}